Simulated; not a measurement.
{"formula": "Au2ZnSn", "space_group": "Pmmn", "property": "relaxed structure and formation energy", "method": {"name": "r²SCAN", "program": "dft", "known_error": "On alloys and other crystals with few anions or none in our tests, it missed measured formation enthalpies by 0.05 eV per atom and volumes by 1.5% on average. Its competing phases and elements may have used any of our builds. Put on one zero, their energies agreed within 0.13 meV per atom in nine of ten, but about one magnetic run in fifty ended in another state."}, "notes": ["A learned potential took the relaxation's first steps, and DFT finished it. No distortion of lower symmetry was looked for, except any that an order of spins or orbitals brings, so the crystal may be unstable against one.", "The values with spin–orbit coupling rest on a further run, with no atom moved. All the others leave it out.", "The hull is built from a list of measured and predicted phases of these elements, in the same method. Most of those were relaxed by a learned potential and then loosely by DFT, which in a few left the potential's cell as it was.", "In our tests the cohesive energies of 22 transition metals missed by 0.4 eV per atom on average, and a compound carries its elements' errors in proportion.", "The states at the Fermi level are averaged over about 0.1 eV.", "The formation energy is relative to fcc Au, hcp Zn and grey Sn.", "Our list of phases has no other structure of this formula, so none was compared.", "r²SCAN puts grey tin, the reference for Sn, about 0.1 eV per atom too far below white tin, the metal (against the real difference in Mehl et al., arXiv:2010.07168). So a metal's formation energy can be about 0.1 eV too high for each Sn atom, as our fit to measured intermetallics also finds, with a wide scatter. That changes its energy above the hull only where elemental Sn is a competing phase."], "caution": "Some of these results are doubtful; see the notes after them.", "values": {"formation_energy_eV_per_atom": -0.138, "energy_above_hull_meV_per_atom": 43, "cohesive_energy_eV_per_atom": 3.03, "band_gap_eV": 0.0, "states_at_fermi_level_per_eV_per_atom": 0.32, "unenhanced_sommerfeld_coefficient_mJ_per_K2_per_mol_of_atoms": 0.76, "density_g_per_cm3": 11.92, "volume_Å3_per_atom": 20.14, "magnetic_order": "none", "formation_energy_with_spin_orbit_eV_per_atom": -0.147, "band_gap_with_spin_orbit_eV": 0.0, "states_at_fermi_level_with_spin_orbit_per_eV_per_atom": 0.33, "dimensions_of_bonding": 3, "is_polar": false, "nearest_neighbours_Å": {"Au–Zn": 2.66, "Au–Sn": 2.82}, "neighbours": {"Au": "3 Zn (1 at 2.66 and 2 at 2.67 Å), 2 Au at 2.78 and 2.90 Å and 3 Sn (2 at 2.82 and 1 at 2.92 Å)", "Zn": "6 Au (2 at 2.66 and 4 at 2.67 Å) and 2 Sn at 3.30 Å", "Sn": "6 Au (4 at 2.82 and 2 at 2.92 Å) and 2 Zn at 3.30 Å"}, "shortest_distances_of_other_pairs_Å": {"Sn–Sn": 3.9, "Zn–Zn": 3.92}, "lowest_mixture_of_other_formulas": [{"formula": "AuSn", "space_group": "P6_3/mmc", "share_of_atoms": 0.5, "formation_energy_eV_per_atom": -0.13, "structure_is_from": "the Materials Project"}, {"formula": "AuZn", "space_group": "P2_13", "share_of_atoms": 0.5, "formation_energy_eV_per_atom": -0.232, "structure_is_by_analogy": true}], "energy_above_that_mixture_meV_per_atom": 43}, "structure": {"origin_choice": 2, "cell": {"a": 4.376, "b": 5.677, "c": 6.485}, "sites": [["Au", "4e", 0.25, 0.5054, 0.2217], ["Zn", "2a", 0.25, 0.25, 0.8772], ["Sn", "2b", 0.25, 0.75, 0.6177]], "relaxed_in": "r²SCAN", "before_relaxation": {"source": "a calculated one from the Alexandria database", "space_group": "Pmmn", "origin_choice": 2, "cell": {"a": 4.411, "b": 5.802, "c": 6.492}, "sites": [["Au", "4e", 0.25, 0.505, 0.22], ["Zn", "2a", 0.25, 0.25, 0.873], ["Sn", "2b", 0.25, 0.75, 0.6176]]}}, "notes_on_the_results": {"notes": ["In a separate calculation of its elastic constants at 0 K, a strain lowered the structure's energy, so it came out mechanically unstable. These values are for it undistorted.", "The AuZn in the mixture lies 10 meV per atom below a measured form, which is in space group Pm-3m (COD 1510322).", "No lower state came from starting with parallel or opposed spins."]}, "run_times": {"relaxation_and_ground_state": ["The learned potential PET-MAD, first guess at the structure, which DFT may not use (8 atoms): 12 s on 4 vCPUs (AMD EPYC).", "r²SCAN single point, 9 runs (8 atoms): from 8 s (210 k-points, light settings) to 22 s (540 k-points) on 4 vCPUs (AMD EPYC), summing to 2.0 min.", "r²SCAN single point, 4 runs (16 atoms, spin-polarised, light settings): from 12 s (100 k-points) to 14 s (96 k-points) on 16 vCPUs (AMD EPYC), summing to 52 s.", "r²SCAN relaxation, 2 runs (8 atoms): 12 s (240 k-points, 6 steps) and 15 s (540 k-points, 5 steps) on 16 vCPUs (AMD EPYC).", "r²SCAN single point with band energies (8 atoms, 280 k-points, bands at 246 k-points): 10 s on 16 vCPUs (AMD EPYC).", "r²SCAN single point with density of states (8 atoms, 128 k-points, 1,024-point k-mesh for the density of states): 13 s on 4 vCPUs (AMD EPYC).", "r²SCAN+SOC single point with density of states (8 atoms, 128 k-points, 1,024-point k-mesh for the density of states): 29 s on 16 vCPUs (AMD EPYC).", "Together these used 41 vCPU-minutes."]}}